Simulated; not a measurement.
{"formula": "Y2Ir12P7", "space_group": "P-3", "property": "optical response and colour of a metal", "method": {"name": "r²SCAN", "program": "dft", "known_error": "In our tests on 21 metals, its reflectance near 633 nm missed the measured one by 4 percentage points in the median, but by 19 to 28 in copper, TiN and AuAl₂, and in an earlier test by 38 in VN."}, "notes": ["The spectrum is that of independent particles, without local fields or spin–orbit coupling. The free electrons' damping isn't calculated, but taken as 0.1 eV. The transitions between bands are smeared by 0.1 eV, and their lifetimes, which would smooth peaks and dips, are left out.", "A reflectance is a flat surface's at normal incidence, and the colour is that of its mirror reflection in daylight. They and ε are means over polarisations. The film is free-standing and has that mean ε, and the sunlight is AM1.5G. The sphere is far smaller than the wavelength, and a value for a range is a mean over photon energy. The dip is the lowest clear local minimum from 390 to 750 nm, and its place is only rough.", "The lowest plasmon is taken as the first energy at which ε₁ rises through zero with an ε₂ under 2, or under 5 if that zero is sharp. The strongest peak of energy loss can lie far higher. Over 8 eV ε₁ often grazes zero, so the plasmon can be many eV wide, and another zero could have counted. Its energy hasn't been tested against measurement."], "structure": {"cell": {"a": 9.541, "c": 3.939}, "sites": [["Y", "2d", "1/3", "2/3", 0.251], ["Ir", "6g", 0.071, 0.4552, 0.7533], ["Ir", "6g", 0.1039, 0.2616, 0.2604], ["P", "1a", 0, 0, 0], ["P", "6g", 0.1252, 0.7171, 0.7442]], "relaxed_in": "r²SCAN", "starting_structure": "a calculated one from the Alexandria database"}, "values": {"unscreened_plasma_energy_of_free_electrons_eV": 2.39, "least_unscreened_plasma_energy_over_polarisations_eV": 2.01, "polarisation_of_plasmon_and_onset": "along c", "lowest_plasmon_eV": 22.03, "interband_onset_eV": null, "reflectance_percent": {"450 nm": 48, "550 nm": 45, "633 nm": 44, "650 nm": 44}, "permittivity_at_633_nm": {"ε1": 12, "ε2": 15}, "dip_in_reflectance": {"wavelength_nm": 630, "reflectance_percent": 44}, "interband_ε2": {"0.5 eV": 48, "0.75 eV": 28, "1 eV": 22, "1.25 eV": 16, "1.5 eV": 15, "2 eV": 15, "3 eV": 19, "5 eV": 11}, "colour_CIELAB": {"L*": 73, "a*": -1, "b*": -2, "C*": 3}, "sunlight_absorbed_by_an_opaque_piece_percent": 51, "daylight_through_a_10_nm_film_percent": 25, "width_of_hyperbolic_range_eV": 0.0, "absorption_of_a_small_sphere_in_water_um2_per_um3": {"400 to 700 nm": 9.7, "700 to 1350 nm": 5.4}, "mean_interband_ε2_from_800_to_2500_nm": 23}, "ground_state": {"method": "r²SCAN", "program": "dft", "energy_above_hull_meV_per_atom": 29, "magnetic_order": "none"}, "notes_on_the_results": {"notes": ["The free electrons' plasma energy is 2.39 eV (2.0 across c and 3.0 along c). The plasmon is given for light polarised along c, where the crystal conducts best. That polarisation's ε₁ first rises through zero at 1.33 eV, but with an ε₂ of 14 that is too damped to count as a plasmon. The lowest zero that is sharp, or has little loss, is the plasmon at 22.03 eV.", "Up to 8 eV, the mean ε₂ of the transitions between bands has a local peak of 19 at 2.8 eV. For light polarised along c, the ε₂ of the transitions between bands is already over 1 at 0.3 eV, the lowest energy that is looked at, so no onset is given. A clear window, in which it stays under 1 just above the plasmon, is looked for only where the plasmon lies under 5 eV.", "At 633 nm, depending on the polarisation, it reflects 46% across c and 39% along c, a contrast of 7 points.", "The absorption of a small sphere of it in water has no strong, clear peak between 0.5 and 5 eV, but rises to 37 μm² per μm³ by 5 eV. The sphere's plasmon needs ε₁ near −3.5 and a small ε₂.", "From 0.71 eV to 1.33 eV, ε₁ is negative for one polarisation and positive for another, and that is the widest of several such stretches. But to count as hyperbolic it has to be larger in size than ε₂ in both, and no such range is 0.05 eV wide. Within that stretch it comes nearest at 1.16 eV, where ε is 11 + 19i across c and −7.2 + 19i along c."]}, "run_times": {"this_property": ["r²SCAN single point with independent-particle optics (21 atoms, 275 k-points, 297 bands, k·p interpolation between the k-points): 1.7 min on 16 vCPUs (AMD EPYC)."]}}